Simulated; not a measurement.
{"formula": "NbVGa", "space_group": "Imma", "property": "altermagnetism and spin splitting", "method": {"name": "r²SCAN", "program": "dft", "known_error": "Its classing of a given order agreed with a second analysis for all 137 antiferromagnets in our tests, so it is as sure as the calculated order and structure."}, "caution": "The crystal's structure or ground state is in some doubt; see the notes after the results.", "values": {"is_altermagnet": false, "largest_spin_moment_within_a_sphere_μB": 0.69, "best_other_order_less_best_altermagnet_meV_per_magnetic_atom": -4.4}, "structure": {"cell": {"a": 4.909, "b": 5.134, "c": 7.293}, "sites": [["Nb", "4e", 0, 0.25, 0.6271], ["V", "4c", 0.25, 0.25, 0.25], ["Ga", "4a", 0, 0, 0]], "relaxed_in": "r²SCAN", "starting_structure": "a calculated one from the Alexandria database"}, "ground_state": {"method": "r²SCAN", "program": "dft", "energy_above_hull_meV_per_atom": 73, "magnetic_order": "antiferromagnetic"}, "notes_on_the_results": {"notes": ["In the calculated order, spins are opposed in all of the V–V pairs at 2.45 Å. The real crystal's pattern can be another.", "It isn't an altermagnet, since a translation takes one spin's atoms to the other's, which makes the two spins' bands the same at every k-point. Of the orders that were searched, the best altermagnet lies 4.4 meV per V higher. That compares the best order of each sort on the structure and k-points of the search's rougher runs, and so leaves out what each gains by relaxing.", "The remaining notes are on the crystal's structure and ground state.", "DFT often gives a metal weak moments that the real one lacks, so this one's may not be real."]}}